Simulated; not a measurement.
{"formula": "Ag2ZnGeS4", "space_group": "Pmn2_1", "property": "Seebeck coefficient against doping and temperature", "of": {"carriers": "electrons"}, "method": {"name": "Boltzmann equation at a constant relaxation time, on r²SCAN's bands with spin–orbit coupling", "program": "The DFT code and BoltzTraP2 26.3.1", "known_error": "In our only tests with gaps over 1 eV in r²SCAN, on three oxides and TiCoSb, whose gaps reach 2.2 eV, it fell short of all 14 measured coefficients, typically by a third."}, "notes": ["BoltzTraP2 interpolated the bands from 116 k-points that symmetry leaves distinct, and misses further points near the edges by about 1 meV.", "Each mass is that of one parabolic band with as many electrons and the same conductivity or Seebeck coefficient.", "The values without an axis are for grains of all orientations side by side.", "While one sign of carrier conducts, the coefficient depends on how the relaxation time changes with energy, and not on its length. The second set of values has scattering in proportion to the density of states, which in doped crystals missed measurements by more, nearly always falling short, and sometimes had the wrong sign.", "Doping only moves the Fermi level in the static crystal's bands, which is crude at 10²¹ per cm³. Phonon drag and polarons are left out, and whether the crystal can be so doped or so heated isn't calculated.", "The remaining notes are on the crystal's structure and ground state.", "r²SCAN puts Cu's and Ag's filled d levels too high, so such a compound's gap is typically 0.6 to 1.1 eV too narrow, and can close."], "caution": "Some of these results are doubtful; see the notes after them.", "values": {"net_doping_per_cm3": [1e+18, 1e+19, 1e+20, 1e+21], "seebeck_coefficient_microvolt_per_K": {"300 K": [-285, -116, -32, null], "600 K": [-378, -192, -65, null], "900 K": [-437, -246, -100, null]}, "seebeck_coefficient_with_scattering_by_density_of_states_microvolt_per_K": {"300 K": [-232, -75, -7, null], "600 K": [-319, -137, -18, null], "900 K": [-372, -181, -33, null]}, "seebeck_coefficient_by_axis_microvolt_per_K": {"a": {"300 K": [-286, -117, -35, null], "600 K": [-380, -195, -71, null], "900 K": [-443, -254, -116, null]}, "b": {"300 K": [-285, -116, -32, null], "600 K": [-378, -191, -63, null], "900 K": [-435, -244, -94, null]}, "c": {"300 K": [-284, -115, -29, null], "600 K": [-375, -189, -58, null], "900 K": [-431, -239, -86, null]}}, "conductivity_over_relaxation_time_1e18_per_ohm_m_s": {"300 K": [0.14, 1.3, 9.2, null], "600 K": [0.12, 1.2, 8.9, null], "900 K": [0.11, 1.1, 8.3, null]}, "conductivity_over_relaxation_time_by_axis_1e18_per_ohm_m_s": {"a": {"300 K": [0.15, 1.4, 11, null], "600 K": [0.14, 1.3, 10, null], "900 K": [0.12, 1.2, 10, null]}, "b": {"300 K": [0.13, 1.2, 8.6, null], "600 K": [0.12, 1.1, 8.3, null], "900 K": [0.1, 1.0, 7.6, null]}, "c": {"300 K": [0.13, 1.2, 8.4, null], "600 K": [0.12, 1.1, 8.0, null], "900 K": [0.1, 1.0, 7.3, null]}}, "undoped_seebeck_coefficient_microvolt_per_K": {"900 K": -480}, "undoped_seebeck_coefficient_with_scattering_by_density_of_states_microvolt_per_K": {"900 K": -657}, "undoped_seebeck_coefficient_by_axis_microvolt_per_K": {"a": {"900 K": -305}, "b": {"900 K": -614}, "c": {"900 K": -605}}, "undoped_conductivity_over_relaxation_time_1e18_per_ohm_m_s": {"900 K": 0.0042}, "undoped_conductivity_over_relaxation_time_by_axis_1e18_per_ohm_m_s": {"a": {"900 K": 0.0053}, "b": {"900 K": 0.0035}, "c": {"900 K": 0.0036}}, "undoped_carriers_of_each_sign_per_cm3": {"900 K": 3.2e+16}, "fermi_level_above_the_conduction_band_bottom_eV": {"300 K": [-0.02, 0.07, 0.32, null], "600 K": [-0.1, 0.04, 0.31, null], "900 K": [-0.2, -0.01, 0.28, null]}, "conductivity_mass_in_electron_masses": {"300 K": [0.21, 0.22, 0.31, null], "600 K": [0.23, 0.24, 0.32, null], "900 K": [0.26, 0.26, 0.34, null]}, "seebeck_mass_in_electron_masses": {"300 K": [0.19, 0.2, 0.23, null], "600 K": [0.2, 0.21, 0.24, null], "900 K": [0.22, 0.22, 0.26, null]}, "highest_power_factor_over_relaxation_time_1e10_W_per_m_K2_s": {"300 K": 1.7, "600 K": 4.7, "900 K": 10}, "doping_at_that_power_factor_per_cm3": {"300 K": 8e+18, "600 K": 2e+19, "900 K": 3e+20}, "seebeck_coefficient_at_that_power_factor_microvolt_per_K": {"300 K": -132, "600 K": -136, "900 K": -75}, "with_a_coefficient_of_at_least_100_microvolt_per_K": {"highest_power_factor_over_relaxation_time_1e10_W_per_m_K2_s": {"900 K": 8.5}, "doping_at_that_power_factor_per_cm3": {"900 K": 5e+19}, "seebeck_coefficient_at_that_power_factor_microvolt_per_K": {"900 K": -132}}, "gap_of_these_bands_eV": 1.19}, "structure": {"cell": {"a": 7.454, "b": 7.086, "c": 6.503}, "sites": [["Ag", "4b", 0.242, 0.1668, 0], ["Zn", "2a", 0, 0.3572, 0.4791], ["Ge", "2a", 0, 0.6607, 0.9846], ["S", "2a", 0, 0.3774, 0.8408], ["S", "2a", 0, 0.6516, 0.3269], ["S", "4b", 0.2446, 0.823, 0.8866]], "relaxed_in": "r²SCAN", "starting_structure": "a calculated one from the Alexandria database"}, "ground_state": {"method": "r²SCAN", "program": "dft", "energy_above_hull_meV_per_atom": 13, "magnetic_order": "none"}, "notes_on_the_results": {"notes": ["The bands have a gap of 1.19 eV, against a gap of 1.20 eV without spin–orbit coupling.", "Within 0.3 eV of their bottom, the conduction bands have minima at Γ (one valley).", "The undoped values hang on the gap, and the coefficient above all on the assumption that electrons and holes have the same relaxation time. At 900 K they hold only for a perfect crystal, since a real one's defects can outnumber so few carriers. At 300 and 600 K the gap is too wide for the sums to give them.", "A null Seebeck coefficient at one doping is where the Fermi level would lie over 0.5 eV beyond the gap, which wasn't calculated.", "The highest power factor is sought among the dopings of 10¹⁷ to 10²¹ per cm³ that give the coefficient the carriers' own sign, and leave the Fermi level within 0.5 eV of the gap. At 900 K it is still rising at one of those limits. At 900 K its coefficient is under 100 μV/K in size, so the carriers' own conduction of heat would leave a poor thermoelectric.", "The remaining notes are on the crystal's structure and ground state.", "The crystal lies 13 meV per atom above another structure of this formula, one from the Materials Project in space group I-4."]}, "run_times": {"this_property": ["r²SCAN+SOC single point with band energies, 3 runs (16 atoms, 36 k-points): from 32 s (bands at 36 k-points) to 58 s (bands at 78 k-points) on 16 vCPUs (AMD EPYC), summing to 2.1 min.", "BoltzTraP2, band interpolation and Boltzmann transport (16 atoms, 18 bands, 116 irreducible k-points): 4 s on 4 vCPUs (Intel Xeon).", "BoltzTraP2, band interpolation and search for valleys (16 atoms, 18 bands, 116 irreducible k-points): 2 s on 4 vCPUs (Intel Xeon).", "Together these used 34 vCPU-minutes."]}}